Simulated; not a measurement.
{"material": "amorphous Sn₆₇Ga₁₉Zn₁₄ oxide", "nominal_atomic_percent": {"Ga": 6.87, "O": 63.83, "Sn": 24.23, "Zn": 5.06}, "how_its_cells_were_made": "The learned potential PET-MAD-S 1.6 cooled 6 melts of about 99 atoms (starting temperature 3400 to 3600 K) at 74 to 80 K/ps, with its pressure corrected to DFT's, to 45% of their starting temperature, and then to 300 K in a few ps. VASP, in r²SCAN+rVV10 without spin, then relaxed each glass's atoms and volume at 0 K. Springs kept the hot anions from pairing. So fast a quench leaves more disorder than a real glass has, and the composition may really crystallise or unmix.", "cell": "Number 6 of 6. One cell's values scatter about the glass's.", "atoms_in_the_cell": {"Ga": 6, "O": 62, "Sn": 24, "Zn": 5}, "structure": {"method": "A learned potential's quench, last relaxed in r²SCAN+rVV10 by our DFT code.", "cubic_cell_side_angstrom": 10.554, "positions_angstrom": {"Ga": [[7.72, 0.18, 1.26], [5.43, 7.81, 1.03], [4.98, 3.67, 6.82], [5.06, 5.14, 3.01], [3.29, 1.52, 8.44], [2.01, 7.31, 5.9]], "O": [[5.16, 9.15, 10.31], [1.28, 5.46, 6.17], [9.26, 2.66, 9.46], [5.95, 5.38, 4.7], [8.5, 5.68, 8.65], [1.56, 9.84, 10.38], [0.64, 0.6, 4.58], [0.4, 6.19, 3.16], [9.1, 10.52, 10.55], [3.84, 0.95, 10.12], [10.04, 8.06, 8.61], [8.25, 1.99, 7.21], [1.59, 3.91, 0.98], [0.28, 4.9, 8.89], [5.98, 5.09, 7.42], [9.74, 7.85, 0.86], [8.59, 7.86, 3.46], [9.11, 0.04, 2.57], [4.01, 6.76, 6.45], [1.26, 9.01, 2.63], [3.77, 8.38, 1.84], [4.1, 9.22, 7.91], [2.56, 8.99, 5.2], [7.99, 7.26, 6.0], [6.16, 3.53, 2.86], [6.78, 9.27, 1.91], [6.05, 7.56, 8.05], [3.13, 5.2, 8.74], [1.97, 7.67, 7.82], [4.69, 6.47, 10.11], [7.17, 7.24, 0.07], [4.11, 3.39, 0.51], [6.02, 2.8, 5.49], [9.18, 5.3, 0.72], [7.02, 1.89, 1.07], [5.66, 8.56, 5.01], [1.97, 2.55, 9.16], [10.34, 10.48, 7.61], [8.46, 5.32, 3.24], [6.66, 4.06, 10.16], [0.36, 2.96, 6.86], [0.83, 3.36, 3.81], [6.37, 0.6, 3.95], [5.77, 0.2, 6.79], [6.68, 0.81, 9.4], [0.04, 7.8, 5.68], [3.71, 0.81, 4.69], [2.57, 0.52, 7.12], [1.6, 6.63, 0.4], [7.92, 9.62, 8.11], [9.44, 3.06, 2.02], [6.13, 6.55, 2.27], [4.83, 2.54, 8.27], [8.85, 4.73, 5.75], [8.53, 2.22, 4.46], [0.88, 1.09, 1.73], [3.57, 5.71, 2.01], [2.71, 6.45, 4.27], [3.16, 3.59, 6.38], [8.36, 9.98, 5.43], [3.81, 3.75, 3.73], [3.6, 1.16, 2.14]], "Sn": [[8.72, 0.85, 8.78], [6.64, 5.91, 9.22], [4.84, 2.0, 3.53], [7.27, 1.14, 5.75], [1.7, 4.18, 7.79], [9.53, 6.38, 4.69], [0.83, 1.14, 6.43], [2.22, 4.48, 4.67], [2.16, 7.21, 2.43], [9.18, 8.65, 6.88], [3.81, 7.2, 8.37], [0.05, 9.73, 1.19], [10.15, 1.73, 3.29], [8.37, 3.43, 0.47], [5.98, 9.62, 8.58], [8.16, 6.8, 1.79], [3.02, 5.14, 0.2], [7.23, 9.26, 3.88], [10.13, 6.49, 9.82], [2.4, 2.1, 0.75], [4.16, 9.85, 5.93], [7.5, 3.99, 4.4], [5.54, 2.3, 10.19], [6.0, 6.8, 6.08]], "Zn": [[0.19, 4.55, 2.18], [2.31, 10.36, 3.61], [9.19, 4.04, 7.65], [3.43, 9.77, 0.54], [1.14, 9.16, 8.67]]}}, "density": {"method": "The volume that VASP's r²SCAN+rVV10 gave after the learned potential's quench.", "known_error": "It was 4% from the measured density (root mean square) in 45 oxide glasses and dense films.", "g_per_cm3": 6.48}, "thermal_conductivity": {"method": "Calculated by the harmonic theory of Allen and Feldman, in r²SCAN+rVV10 without spin, by our plane-wave PAW DFT code. That relaxed the cell's atoms again at its volume, to 0.003 eV/Å, and found its force constants by perturbation theory, at 500 eV and Γ. They were interpolated to 4×4×4 wavevectors, with the long-ranged forces of the Born charges. A mode's diffusivity sums its couplings to the others by the heat flux, and we gave that sum's delta function a Gaussian's standard deviation of 1.1 meV, which is four spacings of the lower half of the modes. The modes have Bose–Einstein statistics, and the structure is frozen at every temperature. Anharmonicity, the long free paths of sound waves, any electrons' heat and a film's interfaces are left out.", "known_error": "It usually reads low, and it failed its check on films. For about 55 bulk oxide glasses at room temperature, it gave a median 0.8 of the measured value, and 0.65 to 1.1 for eight in ten. About a quarter of those were measured as diffusivities, which we multiplied by our own heat capacities. For 19 oxide and nitride films the median was 0.8 too, but that range was 0.5 to 1.6, and it predicted the changes between one laboratory's films no better than assuming none. In–Zn and In–Ga–Zn oxides read 0.45 to 0.75, and no oxide of Hf or Zr could be checked. Other temperatures are nearly unchecked, and the cold values can be much lower still, as Si₃N₄'s was at 100 K.", "at_300_k_w_per_m_k": 0.86, "along_x_y_and_z_at_300_k_w_per_m_k": [0.834, 0.862, 0.884], "by_temperature_w_per_m_k": {"100 K": 0.456, "150 K": 0.615, "200 K": 0.727, "250 K": 0.805, "300 K": 0.86, "400 K": 0.928, "500 K": 0.965, "600 K": 0.987}}, "dielectric_response": {"method": "Perturbation theory in r²SCAN+rVV10 by our DFT code, on a shifted 2×2×2 mesh, with the ions' part from the harmonic modes at Γ. One soft mode can dominate that part in a cell.", "known_error": "These weren't themselves checked against measurements. In 356 oxide cells both constants were a median 2% above those of a method in VASP, whose static constant erred by about 25% against measured oxides. That one was 1.6 to 1.8 times too high for five of nine films with much La or Zr, and only 0.4 to 0.6 of the four highest measured constants, those of Nb₂O₅, SrTa₂O₆, LaLuO₃ and a bismuth borate.", "electronic_dielectric_constant": 4.28, "static_dielectric_constant": 15.5, "mean_born_charges_e": {"Ga": 3.12, "O": -2.08, "Sn": 4.12, "Zn": 2.32}}, "run_times": ["r²SCAN+rVV10 relaxation, perturbation theory with a field and Allen–Feldman sums in our DFT code (97 atoms): 601 s on 16 vCPUs (AMD EPYC)."]}